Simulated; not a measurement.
{"formula": "ZrNiP", "space_group": "P-6m2", "property": "plasma frequency and Fermi velocity", "method": {"name": "r²SCAN", "program": "The DFT code and BoltzTraP2 26.3.1", "known_error": "In our tests on 28 metals, its plasma frequencies missed the measured ones by 13% in the median and were mostly too high, most of all in the magnets Fe and FeSn, at 1.7 and 2.6 times the measured."}, "notes": ["BoltzTraP2 interpolated the bands from 360 irreducible k-points. The sums over the Fermi surface are at 300 K, without spin–orbit coupling. The plasma frequency is Drude's, unscreened. All electrons are taken to have one mean free path λ, which isn't calculated. Correlations that make electrons heavier are left out."], "structure": {"cell": {"a": 3.74, "c": 3.646}, "sites": [["Zr", "1a", 0, 0, 0], ["Ni", "1d", "1/3", "2/3", 0.5], ["P", "1f", "2/3", "1/3", 0.5]], "relaxed_in": "r²SCAN", "starting_structure": "a calculated one from the Alexandria database"}, "values": {"plasma_frequency_eV": 4.41, "rms_fermi_velocity_1e5_m_per_s": 4.29, "resistivity_times_mean_free_path_1e-16_ohm_m2": 11.5, "lowest_plasma_frequency_eV": 4.4, "highest_plasma_frequency_eV": 4.44, "resistivity_times_mean_free_path_along_best_axis_1e-16_ohm_m2": 10.5, "resistivity_times_mean_free_path_along_worst_axis_1e-16_ohm_m2": 12.0}, "ground_state": {"method": "r²SCAN", "program": "dft", "energy_above_hull_meV_per_atom": 0, "magnetic_order": "none"}, "notes_on_the_results": {"notes": ["The plasma frequency is 4.40 eV in the ab plane and 4.44 along c, with a root mean square of 4.41. On their own k-mesh, these sums have 0.60 states per eV and atom at the Fermi level.", "The resistivity times λ is 12.0 × 10⁻¹⁶ Ω m² in the ab plane and 10.5 along c, with a harmonic mean of 11.5."]}, "run_times": {"this_property": ["r²SCAN single point with band energies, 3 runs (3 atoms, 11×11×11 k-mesh): from 10 s (bands at 140 k-points) to 13 s (bands at 320 k-points) on 4 vCPUs (AMD EPYC), summing to 35 s.", "BoltzTraP2, band interpolation and Boltzmann transport, 2 runs (3 atoms, 3 bands): 8 s (140 irreducible k-points) and 10 s (360 irreducible k-points) on 4 vCPUs (AMD EPYC).", "Together these used 3.5 vCPU-minutes."]}}